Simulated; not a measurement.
{"formula": "CaCo2Ga2", "space_group": "I4/mmm", "property": "optical response and colour of a metal", "method": {"name": "r²SCAN", "program": "dft", "known_error": "In our tests on 21 metals, its reflectance near 633 nm missed the measured one by 4 percentage points in the median, but by 19 to 28 in copper, TiN and AuAl₂, and in an earlier test by 38 in VN."}, "notes": ["The spectrum is that of independent particles, without local fields or spin–orbit coupling. The free electrons' damping isn't calculated, but taken as 0.1 eV. The transitions between bands are smeared by 0.1 eV, and their lifetimes, which would smooth peaks and dips, are left out.", "A reflectance is a flat surface's at normal incidence, and the colour is that of its mirror reflection in daylight. They and ε are means over polarisations. The film is free-standing and has that mean ε, and the sunlight is AM1.5G. The sphere is far smaller than the wavelength, and a value for a range is a mean over photon energy.", "These are the figures of the magnetic order that is given, and can change much with that order. The plasma energy and colour can be far off if the moments are false.", "The lowest plasmon is taken as the first energy at which ε₁ rises through zero with an ε₂ under 2, or under 5 if that zero is sharp. The strongest peak of energy loss can lie far higher. Over 8 eV ε₁ often grazes zero, so the plasmon can be many eV wide, and another zero could have counted. Its energy hasn't been tested against measurement.", "The remaining notes are on the crystal's structure and ground state.", "r²SCAN puts the magnetic metals Cr, Fe and Co too low in energy beside many of their compounds, so one that has been made can seem unstable, most of all where that element is among its competing phases.", "r²SCAN can give a metal moments that are too large, or that the real one lacks, and can choose the wrong order."], "values": {"unscreened_plasma_energy_of_free_electrons_eV": 1.74, "least_unscreened_plasma_energy_over_polarisations_eV": 0.77, "polarisation_of_plasmon_and_onset": "across c", "lowest_plasmon_eV": 13.97, "interband_onset_eV": null, "reflectance_percent": {"450 nm": 54, "550 nm": 55, "633 nm": 54, "650 nm": 56}, "permittivity_at_633_nm": {"ε1": -2.3, "ε2": 17}, "interband_ε2": {"0.5 eV": 36, "0.75 eV": 47, "1 eV": 30, "1.25 eV": 41, "1.5 eV": 35, "2 eV": 17, "3 eV": 9.6, "5 eV": 5.3}, "plasmonic_quality_−ε1/ε2_at_633_nm": 0.13, "colour_CIELAB": {"L*": 79, "a*": -2, "b*": 1, "C*": 2}, "sunlight_absorbed_by_an_opaque_piece_percent": 42, "daylight_through_a_10_nm_film_percent": 25, "width_of_hyperbolic_range_eV": 0.0, "absorption_of_a_small_sphere_in_water_um2_per_um3": {"400 to 700 nm": 19, "700 to 1350 nm": 3.9}, "mean_interband_ε2_from_800_to_2500_nm": 39}, "structure": {"cell": {"a": 4.134, "c": 9.813}, "sites": [["Ca", "2a", 0, 0, 0], ["Co", "4d", 0, 0.5, 0.25], ["Ga", "4e", 0, 0, 0.3623]], "relaxed_in": "r²SCAN", "starting_structure": "a calculated one from the Alexandria database"}, "ground_state": {"method": "r²SCAN", "program": "dft", "energy_above_hull_meV_per_atom": 166, "magnetic_order": "antiferromagnetic"}, "notes_on_the_results": {"notes": ["The free electrons' plasma energy is 1.74 eV (2.1 across c and 0.8 along c). The plasmon is given for light polarised across c, where the crystal conducts best. That polarisation's ε₁ first rises through zero at 0.25 eV, but with an ε₂ of 44 that is too damped to count as a plasmon. The lowest zero that is sharp, or has little loss, is the plasmon at 13.97 eV.", "Up to 8 eV, the mean ε₂ of the transitions between bands has local peaks of 50 at 0.7 eV, 44 at 1.3 eV and 6.0 at 5.8 eV. For light polarised across c, the ε₂ of the transitions between bands is already over 1 at 0.3 eV, the lowest energy that is looked at, so no onset is given. A clear window, in which it stays under 1 just above the plasmon, is looked for only where the plasmon lies under 5 eV.", "At 633 nm, depending on the polarisation, it reflects 56% across c and 51% along c, a contrast of 5 points.", "Between 0.5 and 5 eV, a small sphere of it in water absorbs with its most prominent peak at 4.52 eV, where its cross-section for each volume is 76 μm² per μm³ and ε is −2.8 + 5.9i for the polarisation that absorbs most. The sphere's plasmon needs ε₁ near −3.5 and a small ε₂.", "From 4.59 eV to 5.38 eV, ε₁ is negative for one polarisation and positive for another, and that is the widest of several such stretches. But to count as hyperbolic it has to be larger in size than ε₂ in both, and no such range is 0.05 eV wide. Within that stretch it comes nearest at 4.96 eV, where ε is 1.4 + 5.0i across c and −1.2 + 5.9i along c."]}, "run_times": {"this_property": ["r²SCAN single point with independent-particle optics (5 atoms, 1,152 k-points, 288-point k-mesh for the optics, 77 bands, k·p interpolation between the k-points, spin-polarised): 84 s on 4 vCPUs (Intel Xeon)."]}}